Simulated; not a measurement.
{"formula": "BaSbO2Cl", "space_group": "Cmcm", "property": "infrared spectrum", "method": {"name": "r²SCAN, from the harmonic vibrations at Γ and the Born charges", "program": "dft", "known_error": "In our tests of r²SCAN on 200 measured infrared and Raman lines of 41 crystals, half of the frequencies were within 1.6% and nine in ten within 7%, soft ones worst, but no intensity was compared with a measurement."}, "notes": ["By symmetry, the optical modes are 4Ag + 5B1g + 2B2g + 4B3g, seen in Raman spectra alone; 4B1u + 4B2u + 3B3u, seen in infrared spectra alone; and Au, seen in neither.", "Only a few kinds of bond are examined in naming a mode's motion, so it may also stretch others.", "The lines are at their harmonic, transverse frequencies. Stability away from Γ wasn't calculated. Intensities are areas, averaged over directions and for a mole of the formula as it's written. A relative one has the largest as 100, and is null where symmetry forbids the line. Brackets give the direction of the field that is absorbed. Only the main shares of the kinetic energy are given.", "The values leave out spin–orbit coupling.", "The remaining notes are on the crystal's structure and ground state.", "The gap in r²SCAN is typically 20 to 30% too narrow, by our tests."], "values": {"infrared_active_lines": 11, "strongest_line_cm-1": 331, "its_intensity_km_per_mol": 1249, "total_intensity_km_per_mol": 2671, "highest_polar_longitudinal_frequency_cm-1": 621, "lines": [{"frequency_cm-1": 85, "symmetry": "B1g", "relative_intensity": null, "raman_active": true, "kinetic_energy": "Ba 78%"}, {"frequency_cm-1": 90, "symmetry": "B3g", "relative_intensity": null, "raman_active": true, "kinetic_energy": "Ba 87%"}, {"frequency_cm-1": 92, "symmetry": "B1u (∥ c)", "relative_intensity": 0, "raman_active": false, "kinetic_energy": "Sb 49%, Ba 40%"}, {"frequency_cm-1": 103, "symmetry": "Ag", "relative_intensity": null, "raman_active": true, "kinetic_energy": "Ba 62%, Cl 33%"}, {"frequency_cm-1": 109, "symmetry": "B3u (∥ a)", "relative_intensity": 4, "raman_active": false, "kinetic_energy": "Cl 89%"}, {"frequency_cm-1": 113, "symmetry": "B1g", "relative_intensity": null, "raman_active": true, "kinetic_energy": "Sb 68%, Ba 18%"}, {"frequency_cm-1": 113, "symmetry": "B2u (∥ b)", "relative_intensity": 4, "raman_active": false, "kinetic_energy": "Ba 56%, Sb 36%"}, {"frequency_cm-1": 122, "symmetry": "B2u (∥ b)", "relative_intensity": 6, "raman_active": false, "kinetic_energy": "Cl 86%"}, {"frequency_cm-1": 123, "symmetry": "Ag", "relative_intensity": null, "raman_active": true, "kinetic_energy": "Cl 66%, Ba 33%"}, {"frequency_cm-1": 127, "symmetry": "B1g", "relative_intensity": null, "raman_active": true, "kinetic_energy": "Cl 83%"}, {"frequency_cm-1": 136, "symmetry": "B3u (∥ a)", "relative_intensity": 8, "raman_active": false, "kinetic_energy": "Ba 54%, Sb 34%"}, {"frequency_cm-1": 140, "symmetry": "B2g", "relative_intensity": null, "raman_active": true, "kinetic_energy": "O 100%"}, {"frequency_cm-1": 156, "symmetry": "B1u (∥ c)", "relative_intensity": 9, "raman_active": false, "kinetic_energy": "Cl 83%"}, {"frequency_cm-1": 167, "symmetry": "B3g", "relative_intensity": null, "raman_active": true, "kinetic_energy": "Cl 88%"}, {"frequency_cm-1": 220, "symmetry": "Ag", "relative_intensity": null, "raman_active": true, "kinetic_energy": "Sb 93%"}, {"frequency_cm-1": 224, "symmetry": "B1u (∥ c)", "relative_intensity": 5, "raman_active": false, "kinetic_energy": "O 96%"}, {"frequency_cm-1": 246, "symmetry": "B3g", "relative_intensity": null, "raman_active": true, "kinetic_energy": "Sb 95%"}, {"frequency_cm-1": 259, "symmetry": "B1g", "relative_intensity": null, "raman_active": true, "kinetic_energy": "O 89%"}, {"frequency_cm-1": 331, "symmetry": "B1u (∥ c)", "relative_intensity": 100, "raman_active": false, "kinetic_energy": "O 87%", "motion": "stretches Sb–O"}, {"frequency_cm-1": 345, "symmetry": "Au", "relative_intensity": null, "raman_active": false, "kinetic_energy": "O 100%", "motion": "stretches Sb–O"}, {"frequency_cm-1": 401, "symmetry": "B2u (∥ b)", "relative_intensity": 18, "raman_active": false, "kinetic_energy": "O 91%"}, {"frequency_cm-1": 418, "symmetry": "B2g", "relative_intensity": null, "raman_active": true, "kinetic_energy": "O 100%", "motion": "stretches Sb–O"}, {"frequency_cm-1": 425, "symmetry": "B3u (∥ a)", "relative_intensity": 44, "raman_active": false, "kinetic_energy": "O 77%, Sb 23%", "motion": "stretches Sb–O"}, {"frequency_cm-1": 463, "symmetry": "B1g", "relative_intensity": null, "raman_active": true, "kinetic_energy": "O 98%", "motion": "stretches Sb–O"}, {"frequency_cm-1": 533, "symmetry": "B3g", "relative_intensity": null, "raman_active": true, "kinetic_energy": "O 98%", "motion": "stretches Sb–O"}, {"frequency_cm-1": 578, "symmetry": "Ag", "relative_intensity": null, "raman_active": true, "kinetic_energy": "O 98%", "motion": "stretches Sb–O"}, {"frequency_cm-1": 595, "symmetry": "B2u (∥ b)", "relative_intensity": 15, "raman_active": false, "kinetic_energy": "O 94%", "motion": "stretches Sb–O"}]}, "structure": {"cell": {"a": 5.88, "b": 12.924, "c": 5.544}, "sites": [["Ba", "4c", 0, 0.1278, 0.25], ["Sb", "4c", 0, 0.4311, 0.25], ["O", "8e", 0.2837, 0, 0], ["Cl", "4c", 0, 0.7518, 0.25]], "relaxed_in": "r²SCAN", "starting_structure": "a measured one from the Crystallography Open Database"}, "ground_state": {"method": "r²SCAN", "program": "dft", "energy_above_hull_meV_per_atom": 0, "magnetic_order": "none"}, "notes_on_the_results": {"notes": ["The Born charges, as means over directions and each element's atoms, are 2.77 for Ba, 3.17 for Sb, −2.24 for O and −1.46 for Cl. A line's dipole needn't follow from the mean Born charges, since their principal values run from 2.22 to 4.75 for Sb and from −3.19 to −1.45 for O."]}, "run_times": {"this_property": ["r²SCAN DFPT Γ-point phonons, permittivity and Born charges with their ground state (10 atoms, 48 k-points, further k-points of its own for the field's response): 26 s on 16 vCPUs (AMD EPYC)."]}}